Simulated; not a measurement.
{"material": "amorphous Al₂Mg₂O₅ on GaN", "family": "amorphous insulators on GaN and silicon carbide", "design": {"channel": "GaN", "host": "Mg", "guest": "Al", "share": 0.5, "nitrogen": 0}, "what": "one periodic stack of amorphous Al₂Mg₂O₅ and GaN(0001), with two interfaces", "formula": "Al30Ga120Mg30H18N120O84", "method": "Quenched from the melt with the learned potential PET-MAD, and partly relaxed in r²SCAN with the channel's inner planes held. The barriers use this stack's line-up, HSE06 edges for the channel, and dielectric-dependent PBE0 edges for the vibrating glass. The channel is two mirrored halves, whose backs are capped with hydrogen and face each other across a gap.", "check_against_measurements": {"summary": "Barriers for holes were compared with 18 photoemission values from three groups, mostly of simple oxides on GaN. A change of insulator within one group's values was 0.63 eV off, against 1.03 eV for predicting no change, but among the metal oxides alone it was hardly better than predicting no change. Barriers for electrons failed the same check (1.6 eV off, no better than no change), and oxynitrides, the interface's own dipole and the other properties are unchecked.", "properties": {"barrier for holes": {"bar": "missed, with an error in a change of 0.63 eV, where 0.5 was allowed and predicting no change gives 1.03", "least_change_taken_as_resolved": "0.65 eV"}}, "failed": {"barrier for electrons": "an error in a change of 1.63 eV, against a bar of 0.50 and 1.60 for predicting no change"}}, "known_limit": "Against 12 measured cases on GaN and SiC, ten of this method's conduction edges were within about 0.8 eV, as often high as low. MgO's was about 3 eV too low, and that of an oxide of Al and Ti 1.5 eV too high. So a change in the barrier for electrons between insulators was no better than predicting none.", "caveats": ["By our own rule, a cell is partly crystallised if its cations' strongest Bragg peak is over half a perfect crystal's. Glassy ones have 0.15 to 0.4 of it, and some lie between.", "The hybrid's gaps of these glasses can miss those of real films by about 2 eV either way. Silica's is 9.9 eV against a measured 8.9 (Afanas'ev and Stesmans, 2000), and MgO's barriers on GaN are 2.3 eV for holes and 0.1 for electrons, against a measured 1.2 and 2.8 (Supardan and colleagues, 2019)."], "against_photoemission": "This very pair wasn't compared. In the check's Al₂O₃ on GaN, the insulator's conduction edge over the channel's valence edge is 0.13 eV above the median of 3 series of measurements (whose values span 0.8 eV), and the barrier for holes is within 0.1 eV of the median of 2 series of measurements (whose values span 0.8 eV). In the check's Al₀.₆₄Ti₀.₃₆O₁.₆₈ on GaN, the insulator's conduction edge over the channel's valence edge is 1.55 eV above one group's measured value, and the barrier for holes is 0.66 eV above one group's measured value. In the check's MgO on GaN, the insulator's conduction edge over the channel's valence edge is 2.91 eV below one group's measured value, and the barrier for holes is 1.12 eV above one group's measured value. This design may miss by another amount.", "quench_ps": 13.8, "partly_crystallised": false, "strongest_bragg_peak_of_the_cations": 0.253, "barriers_ev": {"electrons": 2.355, "holes": 1.084}, "r2scan_gap_at_one_k_point_ev": 1.486, "largest_force_left_ev_angstrom": 0.057, "structure_from_learned_potential": {"lattice_angstrom": [[9.567, 5.524, 0.0], [-9.567, 5.524, 0.0], [0.0, 0.0, 47.664]], "sites_fractional": [["Ga", 0.0057, 0.5021, 0.5887], ["Ga", 0.174, 0.835, 0.5879], ["Ga", 0.0026, 0.9978, 0.5868], ["Ga", 0.1764, 0.3378, 0.5869], ["Ga", 0.3386, 0.668, 0.5854], ["Ga", 0.3388, 0.1673, 0.589], ["Ga", 0.5036, 0.5022, 0.588], ["Ga", 0.6693, 0.8341, 0.5897], ["Ga", 0.5082, 0.0028, 0.5896], ["Ga", 0.6792, 0.3374, 0.5932], ["Ga", 0.8342, 0.6632, 0.59], ["Ga", 0.8471, 0.1706, 0.5891], ["N", 0.1706, 0.6681, 0.5744], ["N", 0.341, 0.002, 0.5753], ["N", 0.1718, 0.1651, 0.5745], ["N", 0.3388, 0.5022, 0.5732], ["N", 0.5064, 0.8376, 0.575], ["N", 0.5097, 0.3352, 0.5772], ["N", 0.6715, 0.6699, 0.5755], ["N", 0.8341, 0.9994, 0.5751], ["N", 0.6768, 0.1709, 0.5775], ["N", 0.838, 0.5006, 0.5757], ["N", 0.0033, 0.8298, 0.576], ["N", 0.0068, 0.3363, 0.5749], ["Ga", 0.1665, 0.6665, 0.5337], ["Ga", 0.3345, 0.0004, 0.5343], ["Ga", 0.1677, 0.1664, 0.5339], ["Ga", 0.334, 0.4999, 0.5331], ["Ga", 0.5016, 0.8347, 0.534], ["Ga", 0.502, 0.3335, 0.5352], ["Ga", 0.6674, 0.6675, 0.5344], ["Ga", 0.8326, 0.9998, 0.5341], ["Ga", 0.6682, 0.1681, 0.5353], ["Ga", 0.8333, 0.4996, 0.5348], ["Ga", 1.0, 0.8321, 0.5344], ["Ga", 0.0006, 0.3337, 0.534], ["N", 0.0, 0.5, 0.5207], ["N", 0.1667, 0.8333, 0.5207], ["N", 0.0, 0.0, 0.5207], ["N", 0.1667, 0.3333, 0.5207], ["N", 0.3333, 0.6667, 0.5207], ["N", 0.3333, 0.1667, 0.5207], ["N", 0.5, 0.5, 0.5207], ["N", 0.6667, 0.8333, 0.5207], ["N", 0.5, 0.0, 0.5207], ["N", 0.6667, 0.3333, 0.5207], ["N", 0.8333, 0.6667, 0.5207], ["N", 0.8333, 0.1667, 0.5207], ["Ga", 0.0, 0.5, 0.4797], ["Ga", 0.1667, 0.8333, 0.4797], ["Ga", 0.0, 0.0, 0.4797], ["Ga", 0.1667, 0.3333, 0.4797], ["Ga", 0.3333, 0.6667, 0.4797], ["Ga", 0.3333, 0.1667, 0.4797], ["Ga", 0.5, 0.5, 0.4797], ["Ga", 0.6667, 0.8333, 0.4797], ["Ga", 0.5, 0.0, 0.4797], ["Ga", 0.6667, 0.3333, 0.4797], ["Ga", 0.8333, 0.6667, 0.4797], ["Ga", 0.8333, 0.1667, 0.4797], ["N", 0.1667, 0.6667, 0.4662], ["N", 0.3333, 1.0, 0.4662], ["N", 0.1667, 0.1667, 0.4662], ["N", 0.3333, 0.5, 0.4662], ["N", 0.5, 0.8333, 0.4662], ["N", 0.5, 0.3333, 0.4662], ["N", 0.6667, 0.6667, 0.4662], ["N", 0.8333, 1.0, 0.4662], ["N", 0.6667, 0.1667, 0.4662], ["N", 0.8333, 0.5, 0.4662], ["N", 0.0, 0.8333, 0.4662], ["N", 1.0, 0.3333, 0.4662], ["Ga", 0.1667, 0.6667, 0.4252], ["Ga", 0.3333, 1.0, 0.4252], ["Ga", 0.1667, 0.1667, 0.4252], ["Ga", 0.3333, 0.5, 0.4252], ["Ga", 0.5, 0.8333, 0.4252], ["Ga", 0.5, 0.3333, 0.4252], ["Ga", 0.6667, 0.6667, 0.4252], ["Ga", 0.8333, 1.0, 0.4252], ["Ga", 0.6667, 0.1667, 0.4252], ["Ga", 0.8333, 0.5, 0.4252], ["Ga", 0.0, 0.8333, 0.4252], ["Ga", 1.0, 0.3333, 0.4252], ["N", 0.0, 0.5, 0.4118], ["N", 0.1667, 0.8333, 0.4118], ["N", 0.0, 0.0, 0.4118], ["N", 0.1667, 0.3333, 0.4118], ["N", 0.3333, 0.6667, 0.4118], ["N", 0.3333, 0.1667, 0.4118], ["N", 0.5, 0.5, 0.4118], ["N", 0.6667, 0.8333, 0.4118], ["N", 0.5, 0.0, 0.4118], ["N", 0.6667, 0.3333, 0.4118], ["N", 0.8333, 0.6667, 0.4118], ["N", 0.8333, 0.1667, 0.4118], ["Ga", 0.0, 0.5, 0.3707], ["Ga", 0.1667, 0.8333, 0.3707], ["Ga", 0.0, 0.0, 0.3707], ["Ga", 0.1667, 0.3333, 0.3707], ["Ga", 0.3333, 0.6667, 0.3707], ["Ga", 0.3333, 0.1667, 0.3707], ["Ga", 0.5, 0.5, 0.3707], ["Ga", 0.6667, 0.8333, 0.3707], ["Ga", 0.5, 0.0, 0.3707], ["Ga", 0.6667, 0.3333, 0.3707], ["Ga", 0.8333, 0.6667, 0.3707], ["Ga", 0.8333, 0.1667, 0.3707], ["N", 0.1667, 0.6667, 0.3573], ["N", 0.3333, 1.0, 0.3573], ["N", 0.1667, 0.1667, 0.3573], ["N", 0.3333, 0.5, 0.3573], ["N", 0.5, 0.8333, 0.3573], ["N", 0.5, 0.3333, 0.3573], ["N", 0.6667, 0.6667, 0.3573], ["N", 0.8333, 1.0, 0.3573], ["N", 0.6667, 0.1667, 0.3573], ["N", 0.8333, 0.5, 0.3573], ["N", 0.0, 0.8333, 0.3573], ["N", 1.0, 0.3333, 0.3573], ["H", 0.3333, 1.0, 0.3359], ["H", 0.1667, 0.1667, 0.3359], ["H", 0.3333, 0.5, 0.3359], ["H", 0.5, 0.8333, 0.3359], ["H", 0.6667, 0.6667, 0.3359], ["H", 0.6667, 0.1667, 0.3359], ["H", 0.8333, 0.5, 0.3359], ["H", 0.0, 0.8333, 0.3359], ["H", 1.0, 0.3333, 0.3359], ["Ga", 0.9906, 0.493, 0.9976], ["Ga", 0.1632, 0.8313, 0.0075], ["Ga", 0.9967, 0.9987, 0.0005], ["Ga", 0.1622, 0.3311, 0.999], ["Ga", 0.3279, 0.6618, 0.0016], ["Ga", 0.3309, 0.1676, 0.0], ["Ga", 0.4975, 0.4997, 0.9991], ["Ga", 0.6643, 0.8305, 0.0011], ["Ga", 0.4988, 0.0026, 0.0023], ["Ga", 0.6625, 0.3299, 0.0017], ["Ga", 0.8269, 0.664, 0.9999], ["Ga", 0.8308, 0.1637, 0.9988], ["N", 0.1592, 0.6612, 0.0129], ["N", 0.3295, 0.0002, 0.0145], ["N", 0.1642, 0.1662, 0.0128], ["N", 0.3279, 0.495, 0.0136], ["N", 0.4958, 0.832, 0.0133], ["N", 0.4956, 0.333, 0.0137], ["N", 0.6611, 0.6646, 0.0141], ["N", 0.8302, 0.9976, 0.0139], ["N", 0.6676, 0.1651, 0.0143], ["N", 0.8301, 0.4982, 0.0137], ["N", 0.9963, 0.8319, 0.0136], ["N", 0.9974, 0.3309, 0.0126], ["Ga", 0.1652, 0.6636, 0.0551], ["Ga", 0.3344, 0.0018, 0.0558], ["Ga", 0.1666, 0.1673, 0.0542], ["Ga", 0.3329, 0.4984, 0.0544], ["Ga", 0.5001, 0.8332, 0.0547], ["Ga", 0.4998, 0.3341, 0.0545], ["Ga", 0.6656, 0.666, 0.0546], ["Ga", 0.8327, 0.0002, 0.0546], ["Ga", 0.6682, 0.1672, 0.0549], ["Ga", 0.8335, 0.4999, 0.0543], ["Ga", 0.9974, 0.833, 0.0553], ["Ga", 0.9997, 0.3329, 0.0538], ["N", 0.0, 0.5, 0.0679], ["N", 0.1667, 0.8333, 0.0679], ["N", 0.0, 0.0, 0.0679], ["N", 0.1667, 0.3333, 0.0679], ["N", 0.3333, 0.6667, 0.0679], ["N", 0.3333, 0.1667, 0.0679], ["N", 0.5, 0.5, 0.0679], ["N", 0.6667, 0.8333, 0.0679], ["N", 0.5, 0.0, 0.0679], ["N", 0.6667, 0.3333, 0.0679], ["N", 0.8333, 0.6667, 0.0679], ["N", 0.8333, 0.1667, 0.0679], ["Ga", 0.0, 0.5, 0.109], ["Ga", 0.1667, 0.8333, 0.109], ["Ga", 0.0, 0.0, 0.109], ["Ga", 0.1667, 0.3333, 0.109], ["Ga", 0.3333, 0.6667, 0.109], ["Ga", 0.3333, 0.1667, 0.109], ["Ga", 0.5, 0.5, 0.109], ["Ga", 0.6667, 0.8333, 0.109], ["Ga", 0.5, 0.0, 0.109], ["Ga", 0.6667, 0.3333, 0.109], ["Ga", 0.8333, 0.6667, 0.109], ["Ga", 0.8333, 0.1667, 0.109], ["N", 0.1667, 0.6667, 0.1224], ["N", 0.3333, 1.0, 0.1224], ["N", 0.1667, 0.1667, 0.1224], ["N", 0.3333, 0.5, 0.1224], ["N", 0.5, 0.8333, 0.1224], ["N", 0.5, 0.3333, 0.1224], ["N", 0.6667, 0.6667, 0.1224], ["N", 0.8333, 1.0, 0.1224], ["N", 0.6667, 0.1667, 0.1224], ["N", 0.8333, 0.5, 0.1224], ["N", 0.0, 0.8333, 0.1224], ["N", 1.0, 0.3333, 0.1224], ["Ga", 0.1667, 0.6667, 0.1635], ["Ga", 0.3333, 1.0, 0.1635], ["Ga", 0.1667, 0.1667, 0.1635], ["Ga", 0.3333, 0.5, 0.1635], ["Ga", 0.5, 0.8333, 0.1635], ["Ga", 0.5, 0.3333, 0.1635], ["Ga", 0.6667, 0.6667, 0.1635], ["Ga", 0.8333, 1.0, 0.1635], ["Ga", 0.6667, 0.1667, 0.1635], ["Ga", 0.8333, 0.5, 0.1635], ["Ga", 0.0, 0.8333, 0.1635], ["Ga", 1.0, 0.3333, 0.1635], ["N", 0.0, 0.5, 0.1769], ["N", 0.1667, 0.8333, 0.1769], ["N", 0.0, 0.0, 0.1769], ["N", 0.1667, 0.3333, 0.1769], ["N", 0.3333, 0.6667, 0.1769], ["N", 0.3333, 0.1667, 0.1769], ["N", 0.5, 0.5, 0.1769], ["N", 0.6667, 0.8333, 0.1769], ["N", 0.5, 0.0, 0.1769], ["N", 0.6667, 0.3333, 0.1769], ["N", 0.8333, 0.6667, 0.1769], ["N", 0.8333, 0.1667, 0.1769], ["Ga", 0.0, 0.5, 0.218], ["Ga", 0.1667, 0.8333, 0.218], ["Ga", 0.0, 0.0, 0.218], ["Ga", 0.1667, 0.3333, 0.218], ["Ga", 0.3333, 0.6667, 0.218], ["Ga", 0.3333, 0.1667, 0.218], ["Ga", 0.5, 0.5, 0.218], ["Ga", 0.6667, 0.8333, 0.218], ["Ga", 0.5, 0.0, 0.218], ["Ga", 0.6667, 0.3333, 0.218], ["Ga", 0.8333, 0.6667, 0.218], ["Ga", 0.8333, 0.1667, 0.218], ["N", 0.1667, 0.6667, 0.2314], ["N", 0.3333, 1.0, 0.2314], ["N", 0.1667, 0.1667, 0.2314], ["N", 0.3333, 0.5, 0.2314], ["N", 0.5, 0.8333, 0.2314], ["N", 0.5, 0.3333, 0.2314], ["N", 0.6667, 0.6667, 0.2314], ["N", 0.8333, 1.0, 0.2314], ["N", 0.6667, 0.1667, 0.2314], ["N", 0.8333, 0.5, 0.2314], ["N", 0.0, 0.8333, 0.2314], ["N", 1.0, 0.3333, 0.2314], ["H", 0.3333, 1.0, 0.2528], ["H", 0.1667, 0.1667, 0.2528], ["H", 0.3333, 0.5, 0.2528], ["H", 0.5, 0.8333, 0.2528], ["H", 0.6667, 0.6667, 0.2528], ["H", 0.6667, 0.1667, 0.2528], ["H", 0.8333, 0.5, 0.2528], ["H", 0.0, 0.8333, 0.2528], ["H", 1.0, 0.3333, 0.2528], ["O", 0.5019, 0.157, 0.9128], ["Al", 0.8835, 0.2195, 0.7063], ["Mg", 0.9931, 0.4753, 0.8739], ["Mg", 0.0451, 0.5659, 0.7042], ["O", 0.6945, 0.4961, 0.9176], ["O", 0.3139, 0.4714, 0.7677], ["Mg", 0.1654, 0.1488, 0.9427], ["Al", 0.0499, 0.5979, 0.8039], ["Al", 0.4839, 0.6621, 0.6398], ["O", 0.4798, 0.5119, 0.6257], ["O", 0.1606, 0.7921, 0.7168], ["O", 0.0955, 0.1049, 0.7715], ["O", 0.7455, 0.1482, 0.6797], ["Mg", 0.7186, 0.45, 0.7153], ["Al", 0.8336, 0.6951, 0.8055], ["Mg", 0.4884, 0.8419, 0.9515], ["Al", 0.542, 0.2032, 0.7524], ["O", 0.9926, 0.0083, 0.9621], ["O", 0.4852, 0.0084, 0.9638], ["Al", 0.7518, 0.3837, 0.8391], ["Mg", 0.7962, 0.6329, 0.8864], ["O", 0.341, 0.6708, 0.6246], ["Al", 0.578, 0.584, 0.6887], ["O", 0.2161, 0.9492, 0.7758], ["O", 0.7447, 0.7349, 0.6817], ["O", 0.4365, 0.7092, 0.8685], ["O", 0.6405, 0.3066, 0.9637], ["O", 0.3352, 0.5398, 0.9122], ["Al", 0.8935, 0.7324, 0.6958], ["Al", 0.4247, 0.2867, 0.8385], ["O", 0.1515, 0.6437, 0.8933], ["Mg", 0.2336, 0.4898, 0.6905], ["Mg", 0.6883, 0.0244, 0.6461], ["Al", 0.5706, 0.9275, 0.7455], ["O", 0.5671, 0.2482, 0.8398], ["Mg", 0.4601, 0.537, 0.8821], ["Al", 0.1876, 0.6662, 0.6387], ["O", 0.0264, 0.8618, 0.6755], ["O", 0.201, 0.6485, 0.6738], ["O", 0.6443, 0.8267, 0.6301], ["O", 0.4487, 0.8477, 0.9129], ["O", 0.6481, 0.0481, 0.8805], ["O", 0.5978, 0.2495, 0.7179], ["O", 0.418, 0.6294, 0.8133], ["Al", 0.3528, 0.0027, 0.6404], ["O", 0.9716, 0.69, 0.7902], ["O", 0.8848, 0.041, 0.8619], ["Al", 0.4833, 0.0045, 0.8955], ["O", 0.0324, 0.5184, 0.627], ["O", 0.2136, 0.8353, 0.6268], ["O", 0.589, 0.5474, 0.7249], ["Mg", 0.7276, 0.7351, 0.7435], ["Mg", 0.6449, 0.8571, 0.8872], ["Al", 0.8295, 0.973, 0.826], ["Al", 0.1813, 0.9312, 0.6954], ["O", 0.5768, 0.4434, 0.6704], ["O", 0.6788, 0.3426, 0.7717], ["Mg", 0.6057, 0.3428, 0.8923], ["O", 0.0552, 0.6136, 0.8405], ["Mg", 0.914, 0.0897, 0.7581], ["Al", 0.9715, 0.2923, 0.8144], ["O", 0.9703, 0.8189, 0.8802], ["Mg", 0.3523, 0.321, 0.6474], ["O", 0.8447, 0.1465, 0.9601], ["Al", 0.4919, 0.1618, 0.9497], ["O", 0.9006, 0.7597, 0.7314], ["O", 0.6687, 0.847, 0.9615], ["O", 0.334, 0.658, 0.9631], ["O", 0.0014, 0.3759, 0.6877], ["O", 0.8881, 0.1176, 0.8036], ["O", 0.128, 0.0946, 0.9033], ["Mg", 0.3434, 0.8725, 0.7816], ["O", 0.481, 0.5142, 0.9606], ["Mg", 0.4153, 0.0407, 0.8371], ["O", 0.731, 0.365, 0.6317], ["O", 0.9106, 0.8725, 0.818], ["O", 0.3961, 0.8773, 0.8216], ["O", 0.4301, 0.3917, 0.8119], ["Al", 0.9619, 0.9717, 0.8894], ["O", 0.9428, 0.4122, 0.7936], ["O", 0.1436, 0.1726, 0.6669], ["O", 0.3341, 0.1578, 0.9609], ["O", 0.9594, 0.4635, 0.96], ["Al", 0.1375, 0.1791, 0.703], ["O", 0.8811, 0.1751, 0.6295], ["O", 0.5164, 0.0385, 0.7626], ["O", 0.1947, 0.0657, 0.718], ["Mg", 0.2818, 0.1185, 0.8806], ["O", 0.7459, 0.5242, 0.8222], ["Mg", 0.1272, 0.7747, 0.8687], ["O", 0.1841, 0.3185, 0.6245], ["Al", 0.327, 0.5069, 0.948], ["O", 0.8127, 0.6541, 0.6286], ["Al", 0.2269, 0.0875, 0.7549], ["Al", 0.3111, 0.4533, 0.8045], ["Al", 0.3209, 0.6813, 0.8973], ["Al", 0.7363, 0.5052, 0.6515], ["Mg", 0.3937, 0.4001, 0.7392], ["Al", 0.4617, 0.7734, 0.8338], ["Mg", 0.5854, 0.7569, 0.7886], ["O", 0.6476, 0.8618, 0.827], ["Mg", 0.5528, 0.093, 0.6942], ["Mg", 0.8928, 0.3454, 0.6511], ["O", 0.4323, 0.3412, 0.8742], ["O", 0.2349, 0.5938, 0.7239], ["Mg", 0.0427, 0.7341, 0.7515], ["O", 0.9796, 0.9962, 0.625], ["O", 0.446, 0.7719, 0.7634], ["O", 0.8273, 0.956, 0.9128], ["O", 0.3481, 0.1524, 0.6279], ["Al", 0.2867, 0.6106, 0.7582], ["O", 0.9349, 0.297, 0.8985], ["O", 0.6448, 0.6813, 0.8953], ["Mg", 0.1119, 0.0033, 0.8042], ["O", 0.1874, 0.662, 0.7794], ["Mg", 0.872, 0.8322, 0.6479], ["O", 0.3328, 0.965, 0.8753], ["O", 0.9694, 0.126, 0.7154], ["O", 0.8526, 0.5584, 0.683], ["O", 0.7152, 0.9056, 0.756], ["O", 0.4002, 0.2366, 0.7574], ["O", 0.174, 0.3409, 0.958], ["Mg", 0.9749, 0.3203, 0.9388], ["Al", 0.8477, 0.3731, 0.7606], ["O", 0.8447, 0.23, 0.7432], ["O", 0.8083, 0.6524, 0.9628], ["Mg", 0.6052, 0.4513, 0.7905], ["Mg", 0.3248, 0.7762, 0.703], ["O", 0.9104, 0.5125, 0.737], ["O", 0.6901, 0.6576, 0.7828], ["O", 0.4461, 0.6141, 0.6753], ["O", 0.5136, 0.0137, 0.6294], ["Mg", 0.6557, 0.6291, 0.9372], ["Al", 0.8304, 0.1682, 0.8739], ["Mg", 0.7994, 0.4823, 0.9478], ["O", 0.1488, 0.3709, 0.821], ["Al", 0.0437, 0.1655, 0.6385], ["O", 0.5172, 0.9169, 0.7109], ["O", 0.3458, 0.9927, 0.6772], ["O", 0.2781, 0.1134, 0.8369], ["Al", 0.8327, 0.9874, 0.9484], ["O", 0.7938, 0.4534, 0.8731], ["O", 0.2723, 0.3513, 0.7077], ["O", 0.8583, 0.289, 0.8439]]}, "structure_after_r2scan": {"lattice_angstrom": [[9.567, 5.524, 0.0], [-9.567, 5.524, 0.0], [0.0, 0.0, 47.664]], "sites_fractional": [["Ga", 0.0036, 0.5013, 0.5886], ["Ga", 0.1718, 0.8344, 0.5878], ["Ga", 0.0005, 0.9973, 0.5869], ["Ga", 0.1743, 0.3371, 0.587], ["Ga", 0.3361, 0.6674, 0.5855], ["Ga", 0.3367, 0.167, 0.589], ["Ga", 0.5014, 0.5028, 0.5876], ["Ga", 0.6674, 0.8338, 0.5897], ["Ga", 0.5053, 0.0019, 0.5897], ["Ga", 0.6766, 0.3368, 0.5928], ["Ga", 0.8313, 0.6615, 0.5899], ["Ga", 0.8447, 0.1699, 0.5894], ["N", 0.1688, 0.6677, 0.5742], ["N", 0.3389, 0.0016, 0.5751], ["N", 0.1698, 0.1644, 0.5744], ["N", 0.336, 0.5018, 0.573], ["N", 0.5043, 0.837, 0.575], ["N", 0.5075, 0.3352, 0.577], ["N", 0.6701, 0.6702, 0.5752], ["N", 0.8323, 0.9992, 0.575], ["N", 0.6745, 0.17, 0.5774], ["N", 0.8362, 0.4997, 0.5756], ["N", 0.0011, 0.8291, 0.576], ["N", 0.0047, 0.3355, 0.5749], ["Ga", 0.1663, 0.6664, 0.5338], ["Ga", 0.3344, 0.0005, 0.5343], ["Ga", 0.1675, 0.1664, 0.534], ["Ga", 0.3335, 0.4999, 0.5331], ["Ga", 0.5014, 0.8347, 0.5342], ["Ga", 0.5018, 0.3336, 0.5353], ["Ga", 0.6674, 0.6677, 0.5345], ["Ga", 0.8323, 0.9998, 0.5343], ["Ga", 0.668, 0.168, 0.5355], ["Ga", 0.8331, 0.4997, 0.5348], ["Ga", 0.9997, 0.832, 0.5346], ["Ga", 0.0004, 0.3336, 0.5342], ["N", 0.0, 0.5, 0.5207], ["N", 0.1667, 0.8333, 0.5207], ["N", 0.0, 0.0, 0.5207], ["N", 0.1667, 0.3333, 0.5207], ["N", 0.3333, 0.6667, 0.5207], ["N", 0.3333, 0.1667, 0.5207], ["N", 0.5, 0.5, 0.5207], ["N", 0.6667, 0.8333, 0.5207], ["N", 0.5, 0.0, 0.5207], ["N", 0.6667, 0.3333, 0.5207], ["N", 0.8333, 0.6667, 0.5207], ["N", 0.8333, 0.1667, 0.5207], ["Ga", 0.0, 0.5, 0.4797], ["Ga", 0.1667, 0.8333, 0.4797], ["Ga", 0.0, 0.0, 0.4797], ["Ga", 0.1667, 0.3333, 0.4797], ["Ga", 0.3333, 0.6667, 0.4797], ["Ga", 0.3333, 0.1667, 0.4797], ["Ga", 0.5, 0.5, 0.4797], ["Ga", 0.6667, 0.8333, 0.4797], ["Ga", 0.5, 0.0, 0.4797], ["Ga", 0.6667, 0.3333, 0.4797], ["Ga", 0.8333, 0.6667, 0.4797], ["Ga", 0.8333, 0.1667, 0.4797], ["N", 0.1667, 0.6667, 0.4662], ["N", 0.3333, 1.0, 0.4662], ["N", 0.1667, 0.1667, 0.4662], ["N", 0.3333, 0.5, 0.4662], ["N", 0.5, 0.8333, 0.4662], ["N", 0.5, 0.3333, 0.4662], ["N", 0.6667, 0.6667, 0.4662], ["N", 0.8333, 1.0, 0.4662], ["N", 0.6667, 0.1667, 0.4662], ["N", 0.8333, 0.5, 0.4662], ["N", 0.0, 0.8333, 0.4662], ["N", 1.0, 0.3333, 0.4662], ["Ga", 0.1667, 0.6667, 0.4252], ["Ga", 0.3333, 1.0, 0.4252], ["Ga", 0.1667, 0.1667, 0.4252], ["Ga", 0.3333, 0.5, 0.4252], ["Ga", 0.5, 0.8333, 0.4252], ["Ga", 0.5, 0.3333, 0.4252], ["Ga", 0.6667, 0.6667, 0.4252], ["Ga", 0.8333, 1.0, 0.4252], ["Ga", 0.6667, 0.1667, 0.4252], ["Ga", 0.8333, 0.5, 0.4252], ["Ga", 0.0, 0.8333, 0.4252], ["Ga", 1.0, 0.3333, 0.4252], ["N", 0.0, 0.5, 0.4118], ["N", 0.1667, 0.8333, 0.4118], ["N", 0.0, 0.0, 0.4118], ["N", 0.1667, 0.3333, 0.4118], ["N", 0.3333, 0.6667, 0.4118], ["N", 0.3333, 0.1667, 0.4118], ["N", 0.5, 0.5, 0.4118], ["N", 0.6667, 0.8333, 0.4118], ["N", 0.5, 0.0, 0.4118], ["N", 0.6667, 0.3333, 0.4118], ["N", 0.8333, 0.6667, 0.4118], ["N", 0.8333, 0.1667, 0.4118], ["Ga", 0.0, 0.5, 0.3707], ["Ga", 0.1667, 0.8333, 0.3707], ["Ga", 0.0, 0.0, 0.3707], ["Ga", 0.1667, 0.3333, 0.3707], ["Ga", 0.3333, 0.6667, 0.3707], ["Ga", 0.3333, 0.1667, 0.3707], ["Ga", 0.5, 0.5, 0.3707], ["Ga", 0.6667, 0.8333, 0.3707], ["Ga", 0.5, 0.0, 0.3707], ["Ga", 0.6667, 0.3333, 0.3707], ["Ga", 0.8333, 0.6667, 0.3707], ["Ga", 0.8333, 0.1667, 0.3707], ["N", 0.1667, 0.6667, 0.3573], ["N", 0.3333, 1.0, 0.3573], ["N", 0.1667, 0.1667, 0.3573], ["N", 0.3333, 0.5, 0.3573], ["N", 0.5, 0.8333, 0.3573], ["N", 0.5, 0.3333, 0.3573], ["N", 0.6667, 0.6667, 0.3573], ["N", 0.8333, 1.0, 0.3573], ["N", 0.6667, 0.1667, 0.3573], ["N", 0.8333, 0.5, 0.3573], ["N", 0.0, 0.8333, 0.3573], ["N", 1.0, 0.3333, 0.3573], ["H", 0.3333, 1.0, 0.3359], ["H", 0.1667, 0.1667, 0.3359], ["H", 0.3333, 0.5, 0.3359], ["H", 0.5, 0.8333, 0.3359], ["H", 0.6667, 0.6667, 0.3359], ["H", 0.6667, 0.1667, 0.3359], ["H", 0.8333, 0.5, 0.3359], ["H", 0.0, 0.8333, 0.3359], ["H", 1.0, 0.3333, 0.3359], ["Ga", 0.9906, 0.4938, 0.9973], ["Ga", 0.1639, 0.8326, 0.0069], ["Ga", 0.997, 1.0, 0.0001], ["Ga", 0.1629, 0.3325, 0.9986], ["Ga", 0.3287, 0.6632, 0.0013], ["Ga", 0.3311, 0.1686, 0.9996], ["Ga", 0.4979, 0.5009, 0.9986], ["Ga", 0.6645, 0.8317, 0.0007], ["Ga", 0.4993, 0.0038, 0.0019], ["Ga", 0.6628, 0.331, 0.0012], ["Ga", 0.827, 0.6653, 0.9994], ["Ga", 0.8315, 0.1647, 0.9984], ["N", 0.1596, 0.6624, 0.0128], ["N", 0.3301, 0.0015, 0.0144], ["N", 0.1647, 0.1674, 0.0127], ["N", 0.3287, 0.4963, 0.0135], ["N", 0.4964, 0.8334, 0.0134], ["N", 0.496, 0.3342, 0.0135], ["N", 0.6613, 0.6657, 0.0139], ["N", 0.8307, 0.9987, 0.0138], ["N", 0.6684, 0.1664, 0.0141], ["N", 0.8302, 0.4993, 0.0135], ["N", 0.9968, 0.8332, 0.0134], ["N", 0.998, 0.3318, 0.0125], ["Ga", 0.1651, 0.6637, 0.0548], ["Ga", 0.3344, 0.002, 0.0555], ["Ga", 0.1667, 0.1676, 0.054], ["Ga", 0.3329, 0.4984, 0.0542], ["Ga", 0.5003, 0.8334, 0.0545], ["Ga", 0.4998, 0.3343, 0.0542], ["Ga", 0.6654, 0.6661, 0.0544], ["Ga", 0.8327, 0.0004, 0.0543], ["Ga", 0.6684, 0.1674, 0.0546], ["Ga", 0.8333, 0.4999, 0.054], ["Ga", 0.9974, 0.8332, 0.055], ["Ga", 0.9998, 0.3329, 0.0536], ["N", 0.0, 0.5, 0.0679], ["N", 0.1667, 0.8333, 0.0679], ["N", 0.0, 0.0, 0.0679], ["N", 0.1667, 0.3333, 0.0679], ["N", 0.3333, 0.6667, 0.0679], ["N", 0.3333, 0.1667, 0.0679], ["N", 0.5, 0.5, 0.0679], ["N", 0.6667, 0.8333, 0.0679], ["N", 0.5, 0.0, 0.0679], ["N", 0.6667, 0.3333, 0.0679], ["N", 0.8333, 0.6667, 0.0679], ["N", 0.8333, 0.1667, 0.0679], ["Ga", 0.0, 0.5, 0.109], ["Ga", 0.1667, 0.8333, 0.109], ["Ga", 0.0, 0.0, 0.109], ["Ga", 0.1667, 0.3333, 0.109], ["Ga", 0.3333, 0.6667, 0.109], ["Ga", 0.3333, 0.1667, 0.109], ["Ga", 0.5, 0.5, 0.109], ["Ga", 0.6667, 0.8333, 0.109], ["Ga", 0.5, 0.0, 0.109], ["Ga", 0.6667, 0.3333, 0.109], ["Ga", 0.8333, 0.6667, 0.109], ["Ga", 0.8333, 0.1667, 0.109], ["N", 0.1667, 0.6667, 0.1224], ["N", 0.3333, 1.0, 0.1224], ["N", 0.1667, 0.1667, 0.1224], ["N", 0.3333, 0.5, 0.1224], ["N", 0.5, 0.8333, 0.1224], ["N", 0.5, 0.3333, 0.1224], ["N", 0.6667, 0.6667, 0.1224], ["N", 0.8333, 1.0, 0.1224], ["N", 0.6667, 0.1667, 0.1224], ["N", 0.8333, 0.5, 0.1224], ["N", 0.0, 0.8333, 0.1224], ["N", 1.0, 0.3333, 0.1224], ["Ga", 0.1667, 0.6667, 0.1635], ["Ga", 0.3333, 1.0, 0.1635], ["Ga", 0.1667, 0.1667, 0.1635], ["Ga", 0.3333, 0.5, 0.1635], ["Ga", 0.5, 0.8333, 0.1635], ["Ga", 0.5, 0.3333, 0.1635], ["Ga", 0.6667, 0.6667, 0.1635], ["Ga", 0.8333, 1.0, 0.1635], ["Ga", 0.6667, 0.1667, 0.1635], ["Ga", 0.8333, 0.5, 0.1635], ["Ga", 0.0, 0.8333, 0.1635], ["Ga", 1.0, 0.3333, 0.1635], ["N", 0.0, 0.5, 0.1769], ["N", 0.1667, 0.8333, 0.1769], ["N", 0.0, 0.0, 0.1769], ["N", 0.1667, 0.3333, 0.1769], ["N", 0.3333, 0.6667, 0.1769], ["N", 0.3333, 0.1667, 0.1769], ["N", 0.5, 0.5, 0.1769], ["N", 0.6667, 0.8333, 0.1769], ["N", 0.5, 0.0, 0.1769], ["N", 0.6667, 0.3333, 0.1769], ["N", 0.8333, 0.6667, 0.1769], ["N", 0.8333, 0.1667, 0.1769], ["Ga", 0.0, 0.5, 0.218], ["Ga", 0.1667, 0.8333, 0.218], ["Ga", 0.0, 0.0, 0.218], ["Ga", 0.1667, 0.3333, 0.218], ["Ga", 0.3333, 0.6667, 0.218], ["Ga", 0.3333, 0.1667, 0.218], ["Ga", 0.5, 0.5, 0.218], ["Ga", 0.6667, 0.8333, 0.218], ["Ga", 0.5, 0.0, 0.218], ["Ga", 0.6667, 0.3333, 0.218], ["Ga", 0.8333, 0.6667, 0.218], ["Ga", 0.8333, 0.1667, 0.218], ["N", 0.1667, 0.6667, 0.2314], ["N", 0.3333, 1.0, 0.2314], ["N", 0.1667, 0.1667, 0.2314], ["N", 0.3333, 0.5, 0.2314], ["N", 0.5, 0.8333, 0.2314], ["N", 0.5, 0.3333, 0.2314], ["N", 0.6667, 0.6667, 0.2314], ["N", 0.8333, 1.0, 0.2314], ["N", 0.6667, 0.1667, 0.2314], ["N", 0.8333, 0.5, 0.2314], ["N", 0.0, 0.8333, 0.2314], ["N", 1.0, 0.3333, 0.2314], ["H", 0.3333, 1.0, 0.2528], ["H", 0.1667, 0.1667, 0.2528], ["H", 0.3333, 0.5, 0.2528], ["H", 0.5, 0.8333, 0.2528], ["H", 0.6667, 0.6667, 0.2528], ["H", 0.6667, 0.1667, 0.2528], ["H", 0.8333, 0.5, 0.2528], ["H", 0.0, 0.8333, 0.2528], ["H", 1.0, 0.3333, 0.2528], ["O", 0.5035, 0.1589, 0.9127], ["Al", 0.8777, 0.22, 0.7065], ["Mg", 0.9895, 0.4768, 0.8732], ["Mg", 0.0418, 0.5649, 0.7049], ["O", 0.6937, 0.4984, 0.9173], ["O", 0.3085, 0.4724, 0.7677], ["Mg", 0.1653, 0.1489, 0.942], ["Al", 0.0434, 0.5996, 0.8037], ["Al", 0.4793, 0.6626, 0.6399], ["O", 0.4745, 0.5148, 0.6247], ["O", 0.1505, 0.7887, 0.7162], ["O", 0.0872, 0.1013, 0.7709], ["O", 0.7406, 0.1506, 0.6796], ["Mg", 0.717, 0.4523, 0.7181], ["Al", 0.8272, 0.6958, 0.8054], ["Mg", 0.4884, 0.844, 0.9507], ["Al", 0.5352, 0.2035, 0.7519], ["O", 0.9924, 0.01, 0.9617], ["O", 0.4857, 0.01, 0.9636], ["Al", 0.7471, 0.3843, 0.8387], ["Mg", 0.7933, 0.6338, 0.8852], ["O", 0.337, 0.6719, 0.6245], ["Al", 0.5661, 0.5749, 0.6883], ["O", 0.2087, 0.9464, 0.7752], ["O", 0.7319, 0.7247, 0.6803], ["O", 0.4323, 0.711, 0.8683], ["O", 0.6405, 0.3085, 0.9634], ["O", 0.3341, 0.5421, 0.912], ["Al", 0.8812, 0.725, 0.6948], ["Al", 0.4202, 0.2871, 0.8379], ["O", 0.1479, 0.644, 0.893], ["Mg", 0.2279, 0.4886, 0.6908], ["Mg", 0.6835, 0.0248, 0.6466], ["Al", 0.5646, 0.928, 0.7451], ["O", 0.5629, 0.2492, 0.8384], ["Mg", 0.4566, 0.5383, 0.8811], ["Al", 0.1833, 0.6657, 0.639], ["O", 0.0149, 0.8554, 0.6749], ["O", 0.196, 0.6478, 0.6739], ["O", 0.6407, 0.827, 0.6299], ["O", 0.4435, 0.8493, 0.9126], ["O", 0.645, 0.0482, 0.8801], ["O", 0.5917, 0.2514, 0.7175], ["O", 0.4136, 0.6307, 0.8132], ["Al", 0.3474, 0.0016, 0.6405], ["O", 0.9645, 0.6907, 0.7898], ["O", 0.8812, 0.0423, 0.8618], ["Al", 0.481, 0.0064, 0.895], ["O", 0.029, 0.518, 0.6268], ["O", 0.2099, 0.8345, 0.6265], ["O", 0.5802, 0.5429, 0.7245], ["Mg", 0.7183, 0.7338, 0.7432], ["Mg", 0.6437, 0.858, 0.8856], ["Al", 0.8247, 0.9747, 0.8258], ["Al", 0.17, 0.9274, 0.695], ["O", 0.5588, 0.4356, 0.6683], ["O", 0.6737, 0.3468, 0.7703], ["Mg", 0.6022, 0.3446, 0.8921], ["O", 0.0506, 0.6166, 0.8402], ["Mg", 0.9073, 0.089, 0.7579], ["Al", 0.9667, 0.2935, 0.8144], ["O", 0.968, 0.8207, 0.8801], ["Mg", 0.353, 0.322, 0.648], ["O", 0.8454, 0.1483, 0.9598], ["Al", 0.4922, 0.163, 0.9492], ["O", 0.8864, 0.7494, 0.7304], ["O", 0.6686, 0.8495, 0.9614], ["O", 0.335, 0.6601, 0.963], ["O", 0.9966, 0.3759, 0.6879], ["O", 0.8822, 0.1191, 0.8034], ["O", 0.1237, 0.0963, 0.9028], ["Mg", 0.3372, 0.8723, 0.7813], ["O", 0.4813, 0.5166, 0.9603], ["Mg", 0.4116, 0.042, 0.8363], ["O", 0.7245, 0.3629, 0.6313], ["O", 0.9038, 0.873, 0.8177], ["O", 0.3914, 0.8777, 0.8212], ["O", 0.425, 0.3925, 0.8115], ["Al", 0.9581, 0.9725, 0.8889], ["O", 0.9355, 0.4128, 0.794], ["O", 0.1376, 0.1689, 0.6671], ["O", 0.3338, 0.1583, 0.9606], ["O", 0.9591, 0.4651, 0.9599], ["Al", 0.1303, 0.1772, 0.7031], ["O", 0.8775, 0.1748, 0.6294], ["O", 0.5107, 0.0395, 0.7619], ["O", 0.185, 0.0616, 0.7177], ["Mg", 0.2745, 0.1186, 0.8793], ["O", 0.7408, 0.5251, 0.822], ["Mg", 0.1237, 0.7756, 0.8685], ["O", 0.1803, 0.3155, 0.6244], ["Al", 0.3272, 0.5092, 0.9476], ["O", 0.8038, 0.6491, 0.6282], ["Al", 0.2192, 0.0844, 0.7546], ["Al", 0.3064, 0.4547, 0.8045], ["Al", 0.3177, 0.683, 0.8971], ["Al", 0.7239, 0.4998, 0.6514], ["Mg", 0.3853, 0.3978, 0.7393], ["Al", 0.4564, 0.7742, 0.8336], ["Mg", 0.5801, 0.7588, 0.7885], ["O", 0.6429, 0.8631, 0.8274], ["Mg", 0.5468, 0.0943, 0.6943], ["Mg", 0.8869, 0.3457, 0.6517], ["O", 0.4286, 0.3414, 0.8737], ["O", 0.2298, 0.5937, 0.7239], ["Mg", 0.0332, 0.7318, 0.7511], ["O", 0.9745, 0.9944, 0.6248], ["O", 0.4397, 0.7725, 0.7629], ["O", 0.8238, 0.9541, 0.9125], ["O", 0.3443, 0.1512, 0.6276], ["Al", 0.2805, 0.6108, 0.7583], ["O", 0.931, 0.2981, 0.8982], ["O", 0.6422, 0.6821, 0.8941], ["Mg", 0.1051, 0.0008, 0.8037], ["O", 0.1807, 0.6612, 0.7793], ["Mg", 0.8606, 0.8285, 0.6474], ["O", 0.3308, 0.9685, 0.875], ["O", 0.9615, 0.1243, 0.7149], ["O", 0.8376, 0.5497, 0.6828], ["O", 0.7087, 0.9056, 0.7556], ["O", 0.3918, 0.2336, 0.7569], ["O", 0.1755, 0.3432, 0.9579], ["Mg", 0.9733, 0.3222, 0.938], ["Al", 0.8435, 0.3727, 0.7609], ["O", 0.839, 0.2302, 0.7433], ["O", 0.8081, 0.6546, 0.9624], ["Mg", 0.6005, 0.4534, 0.7904], ["Mg", 0.3179, 0.7768, 0.7033], ["O", 0.9089, 0.5122, 0.7373], ["O", 0.6842, 0.6587, 0.7825], ["O", 0.4373, 0.6094, 0.6751], ["O", 0.5081, 0.012, 0.6292], ["Mg", 0.6558, 0.632, 0.9362], ["Al", 0.8266, 0.1698, 0.8735], ["Mg", 0.7995, 0.4847, 0.9471], ["O", 0.1438, 0.3718, 0.821], ["Al", 0.0398, 0.1639, 0.6387], ["O", 0.5113, 0.9174, 0.7105], ["O", 0.3364, 0.99, 0.6772], ["O", 0.2734, 0.1138, 0.8362], ["Al", 0.8324, 0.9888, 0.9479], ["O", 0.7893, 0.4534, 0.8726], ["O", 0.2653, 0.3491, 0.7077], ["O", 0.854, 0.29, 0.8439]]}, "definitions": "The barrier for holes is the channel's valence edge less the insulator's, and that for electrons is the insulator's conduction edge less the channel's. By our own rule, the glass's valence edge passes over one filled level for every 20 anions, which in oxides usually puts it 0.2 to 0.7 eV under the highest, and with nitrogen can put it further. Its conduction edge passes over up to as many empty levels that are spread over fewer than ten atoms.", "run_times": ["r²SCAN and HSE06 on the channel's crystal (4 atoms): 11 s on 16 vCPUs (Intel Xeon).", "melt, quench and vibrations of the glass with PET-MAD, 6 runs (126 atoms): 1,269 to 2,663 s each on 4 vCPUs (AMD EPYC, Intel Xeon).", "r²SCAN relaxation of the glass in the DFT code, 6 runs (126 atoms): 90 to 244 s each on 16 vCPUs (AMD EPYC, Intel Xeon).", "levels of the glass in the DFT code, once with HSE06 and twice with dielectric-dependent PBE0, 6 runs (126 atoms): 185 to 324 s each on 16 vCPUs (AMD EPYC).", "melt and quench of the insulator on the channel with PET-MAD, 10 runs (312 atoms): 692 to 1,332 s each on 16 vCPUs (AMD EPYC, Intel Xeon).", "r²SCAN relaxation of the stack in the DFT code, 10 runs (402 atoms): 285 to 746 s each on 16 vCPUs (AMD EPYC, Intel Xeon)."]}